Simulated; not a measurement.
{"material": "P6₃/mcm Zr₅Si₃(10-10) on Pm-3m BaMoO₃(110)", "family": "joints between two conductors", "design": {"substrate": "BaMoO3", "film": "Zr5Si3", "fit": 1}, "method": "One abrupt interface between two stoichiometric slabs in vacuum, at 0 K, with the film strained to the substrate. Indices are on the axes of each space group's standard setting. Each crystal was relaxed beforehand in r²SCAN+rVV10 in VASP. The learned potential PET-MAD ranked its faces and endings, and with D3 chose the arrangement, and but for magnetic metals and some other magnets set the film's thinning and inner displacements and each slab's far face, which DFT holds as they are. r²SCAN+rVV10 in our DFT code (PAW, 480 eV, dipole correction) relaxed up to 6 Å on each side of the interface, and the same atoms of each slab alone, for up to three pairs of endings. The values are those of the pair with the highest work of separation less the cost of its two cuts, which is the potential's less what the bare slabs gain in DFT.", "check_against_measurements": {"summary": "The works were compared with published values for 30 pairs. The 6 pairs of solid elements, whose values rest on estimated surface energies, were 0.27 J/m² off (root mean square), but the 24 of a metal on a carbide, nitride or boride, mostly measured as liquid drops and then raised by 28% (the median by which the solid metals' calculated surface energies exceed their liquids' measured surface tensions), were 1.3 J/m² too high on average, and their differences hardly beat predicting none (1.15 against 1.26 J/m²). The work functions of 41 faces, nearly all of elements, were 0.31 eV off, and 0.11 eV too low on average. Works between other compounds, and the distance, are unchecked. About a fifth of the library was added after this comparison: most of its magnets, ordered alloys and semimetals, every crystal of over 24 atoms, and those with Pr, Nd or a noble gas.", "properties": {"work of separation": {"bar": "missed, with an error in a change of 1.18 J/m², against a bar of 0.45 and 1.44 for predicting no change", "least_change_taken_as_resolved": "1.45 J/m²"}, "contact potential": {"bar": "missed, with an error in a change of 0.41 eV, against a bar of 0.30 and 0.82 for predicting no change", "least_change_taken_as_resolved": "0.45 eV"}}}, "warnings": ["Nothing tests how far the two crystals would react in time, or whether this interface could be grown. Other faces, endings or oxygen contents can give very different values."], "caution": "Some of these results are doubtful; see the notes after them.", "substrate": {"formula": "BaMoO3", "space_group": "Pm-3m", "lattice_lengths_A": [4.03, 4.03, 4.03], "face": "(110)", "cells_in_the_ending": 1, "outer_planes_before_relaxing": "O, BaMoO at 1.4 Å, O₂ at 2.8 Å (the cut goes through a plane of O₂, and leaves it partly filled, with O)", "on_the_relaxed_bare_face": "each element's outermost atom lies at a depth of 0.0 Å for O, 1.1 Å for Ba and 1.3 Å for Mo", "bare_work_function_eV": 3.44}, "film": {"formula": "Zr5Si3", "space_group": "P6_3/mcm", "lattice_lengths_A": [7.985, 7.985, 5.552], "face": "(10-10)", "cells_in_the_ending": 1, "outer_planes_before_relaxing": "Si₂, Zr₂ at 0.4 Å, Zr₂ at 0.9 Å, Zr₂Si₂ at 2.7 Å", "on_the_relaxed_bare_face": "each element's outermost atom lies at a depth of 0.0 Å for Si and 0.4 Å for Zr", "note": "The lattice lengths are the unstrained crystal's, and the bare levels the strained film's.", "bare_work_function_eV": 4.43}, "fit": "1 cell of Zr₅Si₃(10-10) on 2 of BaMoO₃(110), with [0001] along [1-10], in 45.9 Å² and 82 atoms; the film is strained by +2.6% and +0.9% in the plane and −0.9% along its normal", "values": {"work_of_separation_J_per_m2": 2.9, "shortest_distance_across_A": 2.12, "contact_potential_eV": 0.99}, "standard_errors": {}, "definitions": {"work_of_separation_J_per_m2": "The energy to part the interface into two relaxed slabs, with the film still strained.", "shortest_distance_across_A": "The shortest distance between an atom of the substrate and one of the film.", "contact_potential_eV": "The film's work function less the substrate's, on the bare faces that join."}, "search": ["the learned potential PET-MAD, with D3's dispersion, relaxed 30 placings of 3 pairs of endings, and has a work of separation of 3.08 J/m² for this one", "BaMoO₃ ends, before relaxing and in one cell of its face, in O, BaMoO at 1.4 Å, O₂ at 2.8 Å (the cut goes through a plane of O₂, and leaves it partly filled, with O)", "Zr₅Si₃ ends, before relaxing and in one cell of its face, in Si₂, Zr₂ at 0.4 Å, Zr₂ at 0.9 Å, Zr₂Si₂ at 2.7 Å"], "other_endings": ["in the same DFT with Zr₅Si₃ ending in Zr₂, Zr₂ at 0.5 Å, Si₂ at 0.9 Å, Si₂ at 2.5 Å, which ranks 0.18 J/m² behind: contact potential +0.04 eV and work of separation 2.71 J/m², with a bare work function of 3.48 eV for Zr₅Si₃ and Zr–O nearest across (its joined cell's furthest atom, of Mo, moved 0.45 Å; less sure, for a rearranged bare slab)", "in the same DFT with Zr₅Si₃ ending in Zr₂Si₂, Zr₂ at 1.8 Å, Zr₂ at 2.3 Å, Si₂ at 2.7 Å, which ranks 0.77 J/m² behind: contact potential +0.31 eV and work of separation 2.14 J/m², with a bare work function of 3.75 eV for Zr₅Si₃ and Si–O nearest across (its joined cell's furthest atom, of Zr, moved 0.49 Å; less sure, for a rearranged bare slab)"], "bonding": "shortest distance across 2.12 Å (Zr–O, the film's atom first); contacts within 1.17 times their covalent radii and 0.7 Å of both atoms' shortest: Zr–O 15.2 per nm² at 2.12–2.29 Å, Si–Mo 4.4 per nm² at 2.53–2.54 Å", "structure": {"cell_A": [[0.0, 5.699, 0.0], [-8.06, 0.0, 0.0], [0.0, 0.0, 40.32]], "symbols": "O Ba Mo O O O Ba Mo O O O Ba Mo O O O Ba Mo O O O Ba Mo O O O Ba Mo O O O Ba Mo O O O Ba Mo O O O Ba Mo O O O Ba Mo O O Si Si Zr Zr Zr Zr Zr Zr Si Si Zr Zr Zr Zr Si Si Si Si Zr Zr Zr Zr Zr Zr Si Si Zr Zr Zr Zr Si Si", "substrate_atoms": 50, "positions_from_the_learned_potential_A": [[-2.01, 4.24, 6.62], [-4.03, 0.06, 7.85], [-2.02, 3.03, 7.91], [-4.03, 2.86, 7.95], [-2.01, 1.38, 9.28], [-2.01, 4.2, 9.44], [-4.03, 2.82, 10.79], [-2.02, 0.0, 10.76], [-4.03, 0.0, 10.74], [-2.02, 4.27, 12.2], [-2.02, 1.42, 12.2], [-4.03, 0.0, 13.62], [-2.02, 2.85, 13.62], [-4.03, 2.85, 13.62], [-2.01, 1.44, 15.04], [-2.01, 4.29, 15.04], [-4.03, 2.85, 16.52], [-2.0, 0.01, 16.45], [-4.03, 0.0, 16.43], [-2.02, 4.29, 17.87], [-1.99, 1.43, 17.93], [-4.03, 5.7, 19.06], [-1.96, 2.84, 19.47], [-4.03, 2.84, 19.41], [-2.57, 4.41, 20.97], [-6.04, 4.24, 6.62], [-0.0, 0.06, 7.85], [-6.05, 3.03, 7.91], [-8.06, 2.86, 7.95], [-6.04, 1.38, 9.28], [-6.04, 4.2, 9.44], [-0.0, 2.82, 10.79], [-6.05, 0.0, 10.76], [-0.0, 0.0, 10.74], [-6.04, 4.27, 12.2], [-6.04, 1.42, 12.2], [0.0, 0.0, 13.62], [-6.04, 2.85, 13.62], [0.0, 2.85, 13.62], [-6.04, 1.41, 15.04], [-6.04, 4.26, 15.04], [-0.0, 2.85, 16.51], [-6.06, 5.68, 16.46], [-8.06, 5.7, 16.44], [-6.07, 4.27, 17.93], [-6.04, 1.41, 17.87], [-8.05, 5.7, 19.17], [-6.1, 2.85, 19.47], [-0.0, 2.85, 19.33], [-5.51, 1.27, 20.97], [-2.44, 4.27, 33.7], [-5.63, 1.42, 33.7], [-0.01, 5.7, 33.31], [-0.01, 2.85, 33.31], [-3.02, 1.42, 32.87], [-5.05, 4.28, 32.86], [-1.98, 4.27, 31.05], [-6.1, 1.42, 31.05], [-7.13, 4.27, 31.1], [-0.95, 1.42, 31.1], [-5.05, 4.27, 29.35], [-3.03, 1.42, 29.35], [-0.01, 5.7, 28.8], [-0.01, 2.85, 28.8], [-5.61, 1.42, 28.41], [-2.46, 4.27, 28.41], [-6.49, 4.27, 26.9], [-1.58, 1.42, 26.9], [-4.04, 5.69, 26.52], [-4.04, 2.84, 26.52], [-7.06, 1.43, 25.96], [-1.01, 4.26, 25.97], [-6.0, 4.27, 24.24], [-2.07, 1.42, 24.24], [-3.14, 4.16, 24.27], [-4.93, 1.53, 24.27], [-1.1, 4.26, 22.49], [-6.98, 1.42, 22.49], [-4.04, 5.69, 22.2], [-4.04, 2.84, 21.63], [-1.58, 1.53, 21.63], [-6.49, 4.15, 21.64]], "relaxed_positions_A": [[-2.01, 4.24, 6.62], [-4.03, 0.06, 7.85], [-2.02, 3.03, 7.91], [-4.03, 2.86, 7.95], [-2.01, 1.38, 9.28], [-2.01, 4.2, 9.44], [-4.03, 2.82, 10.79], [-2.02, 0.0, 10.76], [-4.03, 0.0, 10.74], [-2.02, 4.27, 12.2], [-2.02, 1.42, 12.2], [-4.03, 0.0, 13.62], [-2.02, 2.85, 13.62], [-4.03, 2.85, 13.62], [-2.02, 1.45, 15.04], [-2.01, 4.29, 15.04], [-4.03, 2.87, 16.54], [-2.0, 0.02, 16.45], [-4.03, 0.01, 16.42], [-2.02, 4.3, 17.88], [-2.01, 1.43, 17.93], [-4.03, 5.7, 19.06], [-1.98, 2.79, 19.51], [-4.03, 2.86, 19.46], [-2.54, 4.42, 21.0], [-6.04, 4.24, 6.62], [-0.0, 0.06, 7.85], [-6.05, 3.03, 7.91], [-8.06, 2.86, 7.95], [-6.04, 1.38, 9.28], [-6.04, 4.2, 9.44], [-0.0, 2.82, 10.79], [-6.05, 0.0, 10.76], [-0.0, 0.0, 10.74], [-6.04, 4.27, 12.2], [-6.04, 1.42, 12.2], [0.0, 0.0, 13.62], [-6.04, 2.85, 13.62], [0.0, 2.85, 13.62], [-6.05, 1.43, 15.04], [-6.05, 4.27, 15.04], [-0.0, 2.87, 16.54], [-6.06, 5.71, 16.45], [-8.06, 5.71, 16.44], [-6.05, 4.29, 17.93], [-6.04, 1.42, 17.88], [-8.06, 5.71, 19.19], [-6.08, 2.91, 19.52], [-0.0, 2.86, 19.31], [-5.51, 1.28, 21.0], [-2.43, 4.28, 33.75], [-5.62, 1.43, 33.75], [0.0, 5.7, 33.36], [-0.0, 2.85, 33.36], [-3.01, 1.43, 32.91], [-5.04, 4.28, 32.91], [-1.97, 4.28, 31.09], [-6.09, 1.42, 31.1], [-7.12, 4.27, 31.14], [-0.94, 1.42, 31.14], [-5.04, 4.27, 29.39], [-3.02, 1.42, 29.39], [0.0, 5.7, 28.84], [0.0, 2.85, 28.84], [-5.6, 1.42, 28.46], [-2.45, 4.28, 28.46], [-6.49, 4.28, 26.95], [-1.57, 1.43, 26.95], [-4.03, 5.7, 26.56], [-4.03, 2.85, 26.56], [-7.05, 1.45, 26.01], [-1.0, 4.25, 26.01], [-5.97, 4.34, 24.27], [-2.09, 1.37, 24.27], [-3.12, 4.18, 24.31], [-4.93, 1.52, 24.31], [-1.09, 4.25, 22.53], [-6.97, 1.45, 22.53], [-4.03, 5.7, 22.17], [-4.03, 2.85, 21.71], [-1.55, 1.52, 21.67], [-6.5, 4.18, 21.67]], "largest_force_eV_per_A": 0.037}, "notes_on_the_results": {"warnings": ["The joined cell has rearranged, moving an atom of O in BaMoO₃ by 2.8 Å, and another search could end elsewhere.", "Alone, the slab of BaMoO₃ has rearranged, moving an atom of O by 2.8 Å. Its bare levels are that slab's, and the work is measured against it."]}, "run_times": ["structure search with the learned potential PET-MAD and D3 (82 atoms): 284 s on 16 vCPUs (AMD EPYC).", "r²SCAN+rVV10 relaxation of a slab in our DFT code, 7 runs (32 to 82 atoms): 34 to 295 s each on 16 vCPUs (Intel Xeon).", "r²SCAN+rVV10 single point of a slab in our DFT code, 7 runs (32 to 82 atoms): 27 to 269 s each on 16 vCPUs (Intel Xeon)."]}